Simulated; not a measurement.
{"formula": "Sc14ZrAl", "space_group": "Amm2", "property": "plasma frequency and Fermi velocity", "method": {"name": "r²SCAN", "program": "The DFT code and BoltzTraP2 26.3.1", "known_error": "In our tests on 28 metals, its plasma frequencies missed the measured ones by 13% in the median and were mostly too high, most of all in the magnets Fe and FeSn, at 1.7 and 2.6 times the measured."}, "notes": ["BoltzTraP2 interpolated the bands from 648 irreducible k-points. The sums over the Fermi surface are at 300 K, without spin–orbit coupling. The plasma frequency is Drude's, unscreened. All electrons are taken to have one mean free path λ, which isn't calculated. Correlations that make electrons heavier are left out.", "These are the figures of the magnetic order that is given, and can change much with that order."], "caution": "The crystal's structure or ground state is in some doubt; see the notes after the results.", "values": {"plasma_frequency_eV": 1.05, "rms_fermi_velocity_1e5_m_per_s": 1.04, "resistivity_times_mean_free_path_1e-16_ohm_m2": 51.2, "lowest_plasma_frequency_eV": 0.96, "highest_plasma_frequency_eV": 1.18, "resistivity_times_mean_free_path_along_best_axis_1e-16_ohm_m2": 40.3, "resistivity_times_mean_free_path_along_worst_axis_1e-16_ohm_m2": 62.4, "spin_polarisation_of_current_percent": 18}, "structure": {"cell": {"a": 9.965, "b": 7.673, "c": 10.092}, "sites": [["Sc", "2a", 0, 0, 0], ["Sc", "2a", 0, 0, 0.4479], ["Sc", "4c", 0.2282, 0, 0.2203], ["Sc", "4c", 0.2794, 0, 0.6551], ["Sc", "4d", 0, 0.2032, 0.7203], ["Sc", "4e", 0.5, 0.2087, 0.1574], ["Sc", "8f", 0.2595, 0.2096, 0.9358], ["Zr", "2b", 0.5, 0, 0.4232], ["Al", "2b", 0.5, 0, 0.879]], "relaxed_in": "r²SCAN", "starting_structure": "a calculated one from the Alexandria database"}, "ground_state": {"method": "r²SCAN", "program": "dft", "energy_above_hull_meV_per_atom": 72, "magnetic_order": "ferrimagnetic", "kind_of_order_is_decided_in_this_method": false}, "notes_on_the_results": {"notes": ["The plasma frequency is 1.18 eV along a, 1.00 along c and 0.96 along b, with a root mean square of 1.05.", "The resistivity times λ is 40.3 × 10⁻¹⁶ Ω m² along a, 56.2 along c and 62.4 along b, with a harmonic mean of 51.2.", "The mean plasma frequency is 0.81 eV for the majority spin and 0.67 eV for the minority spin, which add in squares. In these sums the two spins have 0.44 and 0.49 states per eV and atom, with root-mean-square velocities of 1.17 and 0.92 × 10⁵ m/s. With one relaxation time, the current's spin polarisation is 18%, in favour of the majority spin.", "The remaining notes are on the crystal's structure and ground state.", "The magnetic order is undecided, since the lowest states are too close to rank with confidence. DFT often gives a metal weak moments that the real one lacks, so this one's may not be real."]}, "run_times": {"this_property": ["r²SCAN single point with band energies, 7 runs (16 atoms, 240 k-points, spin-polarised): from 67 s (bands at 42 k-points) to 5.9 min (bands at 648 k-points) on 16 vCPUs, summing to 22 min.", "BoltzTraP2, band interpolation and Boltzmann transport, 4 runs (16 atoms): from 4 s (25 bands, 42 irreducible k-points) to 9 s (26 bands, 648 irreducible k-points) on 4 vCPUs (Intel Xeon), summing to 24 s.", "Together these used 5.8 vCPU-hours."]}}